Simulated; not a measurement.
{"formula": "MgPdPt2O6", "space_group": "Cmmm", "property": "self-trapping of a carrier as a small polaron", "of": {"carrier": "electron"}, "method": {"name": "r²SCAN supercell at one k-point, searched from several distortions in PBEsol, with the carrier's self-interaction avoided by taking its energy from an orbital of the distorted, neutral cell and its forces from a run with a twentieth of it, and corrected for the cell's size", "program": "VASP 6.6.1, with our DFT code for the permittivities, and pydefect 0.10.1 for the correction", "known_error": "In 34 cases in oxides and halides, of which only three were free holes, it agreed with measurement on whether a carrier traps itself."}, "notes": ["A starting distortion around a single atom was calculated for Pt and Pd, and for no other element.", "Only a few of the crystal's bonds and sites were distorted, so a trap elsewhere isn't ruled out.", "The values leave out spin–orbit coupling."], "caution": "The crystal's structure or ground state is in some doubt; see the notes after the results.", "values": {"trapping_energy_eV": 0.0}, "structure": {"cell": {"a": 7.079, "b": 9.92, "c": 3.17}, "sites": [["Mg", "2a", 0, 0, 0], ["Pd", "2b", 0.5, 0, 0], ["Pt", "4f", 0.25, 0.25, 0.5], ["O", "4j", 0, 0.1482, 0.5], ["O", "8p", 0.2125, 0.3723, 0]], "relaxed_in": "r²SCAN", "starting_structure": "a calculated one from the Open Quantum Materials Database"}, "ground_state": {"method": "r²SCAN", "program": "our DFT code", "energy_above_hull_meV_per_atom": 0, "magnetic_order": "none"}, "notes_on_the_results": {"notes": ["The supercell has 80 atoms, and its images lie 9.5 Å apart. In that cell, at one mean-value k-point, away from Γ, VASP relaxed three starting distortions with PBEsol, and then with r²SCAN the lowest that stayed localised and the likeliest that didn't. In r²SCAN, at that k-point, the undistorted cell's lowest empty orbital is 48% on Pt, 34% on O and 18% on Pd, counting only what lies within spheres about the atoms, which would miss much of it if it is s-like.", "No self-trapped electron was found. Held on a single Pt (one with 6 O neighbours), it costs 0.10 eV more than a free electron at the conduction-band bottom, and is on the verge of spreading out. So the trapping energy is given as 0. A large polaron, wider than the cell, isn't ruled out.", "The remaining notes are on the crystal's structure and ground state.", "In our tests on compounds of Rh, Ir, Pd, Pt or Au with oxygen or a halogen, so narrow a gap in r²SCAN was typically 45 to 65% narrower than HSE06's, which may itself be too wide."]}, "run_times": {"this_property": ["Our DFT code, r²SCAN single point (10 atoms, 105 k-points): 7 s on 4 vCPUs (AMD EPYC).", "Our DFT code, r²SCAN DFPT Γ-point phonons, permittivity and Born charges with their ground state (10 atoms, 240 k-points, further k-points of its own for the field's response): 43 s on 16 vCPUs (AMD EPYC).", "pydefect, finite-size charge corrections, 3 runs: 2 to 3 s each on 4 vCPUs (Intel Xeon), summing to 7 s."]}}